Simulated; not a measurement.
{"formula": "La3Cu4Ge4", "space_group": "Immm", "property": "electric field gradients and quadrupole couplings", "method": {"name": "r²SCAN", "program": "dft", "known_error": "In our tests on 74 crystals, 83 quadrupole couplings of various elements lay typically 10% from the measured ones, and within 25% four times in five, though small ones can be far off."}, "notes": ["The gradients are for atoms at rest. Vzz is the tensor's principal value of largest size. A coupling is the size of eQVzz/h, for the isotope's tabulated quadrupole moment Q (Stone, IAEA, INDC(NDS)-0833, 2021). A site's number counts its element's sites in the structure's order.", "At La1, La2, Ge1 and Ge2, a coarser mesh of k-points may change the gradient by up to a quarter, or by 0.04 × 10²¹ V/m² where it is small."], "caution": "Some of these results are doubtful; see the notes after them.", "structure": {"cell": {"a": 4.286, "b": 4.255, "c": 24.399}, "sites": [["La", "2a", 0, 0, 0], ["La", "4j", 0.5, 0, 0.3467], ["Cu", "4i", 0, 0, 0.2499], ["Cu", "4j", 0.5, 0, 0.0972], ["Ge", "4i", 0, 0, 0.4478], ["Ge", "4j", 0.5, 0, 0.1964]], "relaxed_in": "r²SCAN", "starting_structure": "a calculated one from the Open Quantum Materials Database"}, "values": {"sites": {"La1": {"Vzz_1e21_V_per_m2": 3.48, "asymmetry": 0.51, "isotope": "139La", "quadrupole_coupling_size_MHz": 17.3, "highest_NQR_line_MHz": 3.61}, "La2": {"Vzz_1e21_V_per_m2": -3.55, "asymmetry": 0.38, "isotope": "139La", "quadrupole_coupling_size_MHz": 17.7, "highest_NQR_line_MHz": 3.74}, "Cu1": {"Vzz_1e21_V_per_m2": -0.53, "asymmetry": 0.35, "Vzz_axis": "along c", "isotope": "63Cu", "quadrupole_coupling_size_MHz": 2.82, "highest_NQR_line_MHz": 1.44}, "Cu2": {"Vzz_1e21_V_per_m2": 5.94, "asymmetry": 0.14, "Vzz_axis": "along a", "isotope": "63Cu", "quadrupole_coupling_size_MHz": 31.6, "highest_NQR_line_MHz": 15.8}, "Ge1": {"Vzz_1e21_V_per_m2": 8.53, "asymmetry": 0.06, "isotope": "73Ge", "quadrupole_coupling_size_MHz": 40.4, "highest_NQR_line_MHz": 6.74}, "Ge2": {"Vzz_1e21_V_per_m2": 1.51, "asymmetry": 0.63, "isotope": "73Ge", "quadrupole_coupling_size_MHz": 7.18, "highest_NQR_line_MHz": 1.16}}}, "ground_state": {"method": "r²SCAN", "program": "dft", "energy_above_hull_meV_per_atom": 0, "magnetic_order": "none"}, "notes_on_the_results": {"notes": ["At Cu1, a coarser mesh of k-points changes the gradient by 12%.", "By Löwdin's projections, Cu1's d orbitals hold 9.69 electrons, and dxy + dx²−y² − (dxz + dyz)/2 − dz² is +0.02, with z along the axis of Vzz; Cu2's d orbitals hold 9.69 electrons, and dxy + dx²−y² − (dxz + dyz)/2 − dz² is −0.05, with z along the axis of Vzz. These counts move charge from anions to cations, so they compare only between sites with like neighbours, and to about 0.03 electron. A positive imbalance makes Vzz more positive, but uneven p orbitals, which aren't counted, often outweigh it."]}, "run_times": {"this_property": ["r²SCAN single point with electric field gradients (11 atoms, 880 k-points): 21 s on 16 vCPUs (AMD EPYC).", "r²SCAN single point with electric field gradients (11 atoms, 400 k-points): 40 s on 4 vCPUs (AMD EPYC).", "r²SCAN single point (11 atoms, 400 k-points): 54 s on 4 vCPUs (AMD EPYC).", "Together these used 12 vCPU-minutes."]}}